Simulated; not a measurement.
{"formula": "RaCoF6", "space_group": "P-1", "property": "band gap", "method": {"name": "HSE06, without phonons or spin–orbit coupling, but for the values that name the coupling", "program": "dft", "known_error": "In our tests on 44 magnetic insulators of 3d metals, HSE06 missed the measured gap, mostly an edge of absorption, by 0.7 eV on average, and was usually too wide."}, "notes": ["Whether the gap is direct is judged in the zone of the magnetic cell, which is twice as large as the crystal's primitive cell and folds its bands.", "Excitations within a partly filled d shell can absorb light far below this gap.", "That is with the moments along c, and is only an estimate, since a magnet's band edges may be other states in the two methods.", "The remaining notes are on the crystal's structure and ground state.", "The crystal's structure is within 0.1 Å of space group R-3.", "Nearly all the compounds of Ra from which the hull is built are copies of like elements' compounds, so a missing competing phase is likelier than usual.", "r²SCAN+U can choose the wrong magnetic order, or give one to a crystal that really has none.", "With a U, an order of the d orbitals can distort a crystal far more than it really does."], "values": {"band_gap_eV": 3.78, "gap_type": "direct", "least_direct_gap_eV": 3.78, "band_gap_with_spin_orbit_eV": 3.77, "sizes_of_the_largest_moments_within_atomic_spheres_μB": {"Co": 0.93}}, "structure": {"cell": {"a": 4.845, "b": 4.898, "c": 4.902, "alpha": 98, "beta": 97.88, "gamma": 98.02}, "sites": [["Ra", "1a", 0, 0, 0], ["Co", "1h", 0.5, 0.5, 0.5], ["F", "2i", 0.2014, 0.573, 0.2823], ["F", "2i", 0.2829, 0.2016, 0.5726], ["F", "2i", 0.4271, 0.7181, 0.7985]], "relaxed_in": "r²SCAN+U (U = 2.3 eV on Co)", "starting_structure": "a guess, made by putting other elements into another crystal's structure, with its cell estimated from like compounds, by learned potentials and a fit to DFT's volumes"}, "ground_state": {"method": "r²SCAN+U", "program": "dft", "energy_above_hull_meV_per_atom": 0, "band_gap_eV": 2.18, "band_gap_with_spin_orbit_eV": 2.17, "magnetic_order": "antiferromagnetic"}, "notes_on_the_results": {"notes": ["The gap with spin–orbit coupling is HSE06's, less the 0.01 eV that the coupling takes from the gap in r²SCAN+U on this structure.", "The remaining notes are on the crystal's structure and ground state.", "The crystal's relaxation began in space group R-3 with 8 atoms in the primitive cell, and didn't keep that symmetry."]}, "run_times": {"this_property": ["HSE06 single point with band energies (16 atoms, 40 k-points, bands at 5 k-points, spin-polarised): 99 s on 32 vCPUs (Intel Xeon)."]}}